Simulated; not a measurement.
{"series": "Ions by the loss of NC4H8 from SiMeₙ(NC4H8), in the gas", "what_changes": "the number of Me ligands, n", "about": "These values are gathered from the members' own records, and the series may have further members that aren't given here. A pair of members is compared in the methods that have both. The methods disagree on it if two put it in opposite orders, each by more than any stated margin, and it's otherwise too close to tell if one is within that margin. Signs are counted likewise. A percentage is null where the mean size is within the margin. Agreement between methods doesn't show that they're right.", "quantities": [{"quantity": "the threshold at 0 K of dissociative attachment, with the electron on what is lost, in eV", "methods_and_checks": ["A threshold is the least energy that an electron has to bring for the parts at rest, with no barrier or resonance calculated, and a negative one means that the step gives out energy. Single points in PySCF, in a triple-zeta basis with diffuse functions (quadruple zeta for CCSD(T)), on ωB97X-D3(BJ) structures, with a shared spin–orbit shift and, unless the value is vertical, zero-point energy. A member may never have been made. Each ion has the lowest form that any start reached. Other isomers weren't searched for, and may lie lower. Thresholds of attachment aren't checked against measurements."], "members": [{"member": "e⁻ + Si(NC4H8) → Si + NC4H8⁻", "ωB97M-V": 3.38, "PBE0-D3(BJ)": 3.38, "r²SCAN-D4": 3.28, "B2GP-PLYP-D3(BJ)": 3.36, "CCSD(T)": 3.28}, {"member": "e⁻ + SiMe(NC4H8) → SiMe + NC4H8⁻", "ωB97M-V": 3.53, "PBE0-D3(BJ)": 3.41, "r²SCAN-D4": 3.29, "B2GP-PLYP-D3(BJ)": 3.47, "CCSD(T)": 3.43}, {"member": "e⁻ + SiMe2(NC4H8) → SiMe2 + NC4H8⁻", "ωB97M-V": 2.25, "PBE0-D3(BJ)": 2.52, "r²SCAN-D4": 2.49, "B2GP-PLYP-D3(BJ)": 2.42, "CCSD(T)": 2.28}, {"member": "e⁻ + SiMe3(NC4H8) → SiMe3 + NC4H8⁻", "ωB97M-V": 3.62, "PBE0-D3(BJ)": 3.39, "r²SCAN-D4": 3.22, "B2GP-PLYP-D3(BJ)": 3.51, "CCSD(T)": 3.5}], "agreement": {"margin": 0.05, "all methods": {"on_each_member's_sign": {"agree": 4, "disagree": 0}, "on_each_pair's_order": {"agree": 3, "disagree": 2, "too_close_to_tell": 1}}, "PBE0-D3(BJ) against ωB97M-V": {"on_each_member's_sign": {"agree": 4, "disagree": 0}, "on_each_pair's_order": {"agree": 3, "disagree": 0, "too_close_to_tell": 3}, "mean_difference": -0.02, "mean_absolute_difference_as_percent_of_the_mean_size": 4.9, "mean_absolute_difference_in_changes_between_members_as_percent_of_their_mean_size": 38.0}, "r²SCAN-D4 against ωB97M-V": {"on_each_member's_sign": {"agree": 4, "disagree": 0}, "on_each_pair's_order": {"agree": 3, "disagree": 2, "too_close_to_tell": 1}, "mean_difference": -0.125, "mean_absolute_difference_as_percent_of_the_mean_size": 7.7, "mean_absolute_difference_in_changes_between_members_as_percent_of_their_mean_size": 48.4}, "B2GP-PLYP-D3(BJ) against ωB97M-V": {"on_each_member's_sign": {"agree": 4, "disagree": 0}, "on_each_pair's_order": {"agree": 5, "disagree": 0, "too_close_to_tell": 1}, "mean_difference": -0.005, "mean_absolute_difference_as_percent_of_the_mean_size": 2.8, "mean_absolute_difference_in_changes_between_members_as_percent_of_their_mean_size": 20.7}, "CCSD(T) against ωB97M-V": {"on_each_member's_sign": {"agree": 4, "disagree": 0}, "on_each_pair's_order": {"agree": 6, "disagree": 0}, "mean_difference": -0.0725, "mean_absolute_difference_as_percent_of_the_mean_size": 2.7, "mean_absolute_difference_in_changes_between_members_as_percent_of_their_mean_size": 10.6}}}, {"quantity": "the threshold at 0 K of dissociative ionisation, in eV", "methods_and_checks": ["A threshold is the least energy that an electron has to bring for the parts at rest, with no barrier or resonance calculated, and a negative one means that the step gives out energy. Single points in PySCF, in a triple-zeta basis with diffuse functions (quadruple zeta for CCSD(T)), on ωB97X-D3(BJ) structures, with a shared spin–orbit shift and, unless the value is vertical, zero-point energy. A member may never have been made. Each ion has the lowest form that any start reached. Other isomers weren't searched for, and may lie lower. The check that follows covers only the members that are marked as within it. On 16 measured thresholds of dissociative ionisation (of halomethanes, three hydrides and three carbonyls), ωB97M-V is off by a mean of 0.25 eV (2.1%), which passes the limit of 3% that was set beforehand, as do its trends."], "members": [{"member": "e⁻ + Si(NC4H8) → Si⁺ + NC4H8 + 2 e⁻", "ωB97M-V": 11.78, "PBE0-D3(BJ)": 11.99, "r²SCAN-D4": 12.02, "B2GP-PLYP-D3(BJ)": 11.89, "CCSD(T)": 12.01}, {"member": "e⁻ + SiMe(NC4H8) → SiMe⁺ + NC4H8 + 2 e⁻", "ωB97M-V": 10.81, "PBE0-D3(BJ)": 10.92, "r²SCAN-D4": 10.91, "B2GP-PLYP-D3(BJ)": 10.95, "CCSD(T)": 11.06}, {"member": "e⁻ + SiMe2(NC4H8) → SiMe2⁺ + NC4H8 + 2 e⁻", "ωB97M-V": 10.49, "PBE0-D3(BJ)": 10.5, "r²SCAN-D4": 10.42, "B2GP-PLYP-D3(BJ)": 10.59, "CCSD(T)": 10.74}, {"member": "e⁻ + SiMe3(NC4H8) → SiMe3⁺ + NC4H8 + 2 e⁻", "ωB97M-V": 10.17, "PBE0-D3(BJ)": 10.05, "r²SCAN-D4": 9.96, "B2GP-PLYP-D3(BJ)": 10.21, "CCSD(T)": 10.37}], "agreement": {"margin": 0.05, "all methods": {"on_each_member's_sign": {"agree": 4, "disagree": 0}, "on_each_pair's_order": {"agree": 6, "disagree": 0}}, "PBE0-D3(BJ) against ωB97M-V": {"on_each_member's_sign": {"agree": 4, "disagree": 0}, "on_each_pair's_order": {"agree": 6, "disagree": 0}, "mean_difference": 0.0525, "mean_absolute_difference_as_percent_of_the_mean_size": 1.0, "mean_absolute_difference_in_changes_between_members_as_percent_of_their_mean_size": 21.2}, "r²SCAN-D4 against ωB97M-V": {"on_each_member's_sign": {"agree": 4, "disagree": 0}, "on_each_pair's_order": {"agree": 6, "disagree": 0}, "mean_difference": 0.015, "mean_absolute_difference_as_percent_of_the_mean_size": 1.4, "mean_absolute_difference_in_changes_between_members_as_percent_of_their_mean_size": 29.5}, "B2GP-PLYP-D3(BJ) against ωB97M-V": {"on_each_member's_sign": {"agree": 4, "disagree": 0}, "on_each_pair's_order": {"agree": 6, "disagree": 0}, "mean_difference": 0.0975, "mean_absolute_difference_as_percent_of_the_mean_size": 0.9, "mean_absolute_difference_in_changes_between_members_as_percent_of_their_mean_size": 6.0}, "CCSD(T) against ωB97M-V": {"on_each_member's_sign": {"agree": 4, "disagree": 0}, "on_each_pair's_order": {"agree": 6, "disagree": 0}, "mean_difference": 0.232, "mean_absolute_difference_as_percent_of_the_mean_size": 2.2, "mean_absolute_difference_in_changes_between_members_as_percent_of_their_mean_size": 3.3}}}, {"quantity": "the threshold at 0 K of dissociative attachment, with the electron on what remains, in eV", "methods_and_checks": ["A threshold is the least energy that an electron has to bring for the parts at rest, with no barrier or resonance calculated, and a negative one means that the step gives out energy. Single points in PySCF, in a triple-zeta basis with diffuse functions (quadruple zeta for CCSD(T)), on ωB97X-D3(BJ) structures, with a shared spin–orbit shift and, unless the value is vertical, zero-point energy. A member may never have been made. Each ion has the lowest form that any start reached. Other isomers weren't searched for, and may lie lower. Thresholds of attachment aren't checked against measurements."], "members": [{"member": "e⁻ + Si(NC4H8) → Si⁻ + NC4H8", "ωB97M-V": 2.6, "PBE0-D3(BJ)": 2.35, "r²SCAN-D4": 2.2, "B2GP-PLYP-D3(BJ)": 2.64, "CCSD(T)": 2.49}, {"member": "e⁻ + SiMe(NC4H8) → SiMe⁻ + NC4H8", "ωB97M-V": 3.32, "PBE0-D3(BJ)": 2.92, "r²SCAN-D4": 2.74, "B2GP-PLYP-D3(BJ)": 3.25, "CCSD(T)": 3.21}, {"member": "e⁻ + SiMe2(NC4H8) → SiMe2⁻ + NC4H8", "ωB97M-V": 2.42, "PBE0-D3(BJ)": 2.38, "r²SCAN-D4": 2.28, "B2GP-PLYP-D3(BJ)": 2.54, "CCSD(T)": 2.45}, {"member": "e⁻ + SiMe3(NC4H8) → SiMe3⁻ + NC4H8", "ωB97M-V": 3.2, "PBE0-D3(BJ)": 3.09, "r²SCAN-D4": 2.98, "B2GP-PLYP-D3(BJ)": 3.27, "CCSD(T)": 3.2}], "agreement": {"margin": 0.05, "all methods": {"on_each_member's_sign": {"agree": 4, "disagree": 0}, "on_each_pair's_order": {"agree": 4, "disagree": 2}}, "PBE0-D3(BJ) against ωB97M-V": {"on_each_member's_sign": {"agree": 4, "disagree": 0}, "on_each_pair's_order": {"agree": 4, "disagree": 1, "too_close_to_tell": 1}, "mean_difference": -0.2, "mean_absolute_difference_as_percent_of_the_mean_size": 6.9, "mean_absolute_difference_in_changes_between_members_as_percent_of_their_mean_size": 37.0}, "r²SCAN-D4 against ωB97M-V": {"on_each_member's_sign": {"agree": 4, "disagree": 0}, "on_each_pair's_order": {"agree": 4, "disagree": 2}, "mean_difference": -0.335, "mean_absolute_difference_as_percent_of_the_mean_size": 11.6, "mean_absolute_difference_in_changes_between_members_as_percent_of_their_mean_size": 45.5}, "B2GP-PLYP-D3(BJ) against ωB97M-V": {"on_each_member's_sign": {"agree": 4, "disagree": 0}, "on_each_pair's_order": {"agree": 5, "disagree": 0, "too_close_to_tell": 1}, "mean_difference": 0.04, "mean_absolute_difference_as_percent_of_the_mean_size": 2.6, "mean_absolute_difference_in_changes_between_members_as_percent_of_their_mean_size": 18.2}, "CCSD(T) against ωB97M-V": {"on_each_member's_sign": {"agree": 4, "disagree": 0}, "on_each_pair's_order": {"agree": 4, "disagree": 0, "too_close_to_tell": 2}, "mean_difference": -0.0475, "mean_absolute_difference_as_percent_of_the_mean_size": 2.2, "mean_absolute_difference_in_changes_between_members_as_percent_of_their_mean_size": 16.1}}}]}